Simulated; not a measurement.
{"formula": "CaGeF6", "space_group": "R-3", "property": "Seebeck coefficient against doping and temperature", "of": {"carriers": "holes"}, "method": {"name": "Boltzmann equation at a constant relaxation time, on HSE06's bands with spin–orbit coupling, as our own script fitted them to its levels and r²SCAN's", "program": "The DFT code and BoltzTraP2 26.3.1", "known_error": "In our only tests with gaps over 1 eV in r²SCAN, on three oxides and TiCoSb, whose gaps reach 2.2 eV, it fell short of all 14 measured coefficients, typically by a third."}, "notes": ["BoltzTraP2 interpolated the bands from 91 k-points that symmetry leaves distinct, and misses further points near the edges by about 1 meV.", "Each mass is that of one parabolic band with as many holes and the same conductivity or Seebeck coefficient.", "The values without an axis are for grains of all orientations side by side.", "While one sign of carrier conducts, the coefficient depends on how the relaxation time changes with energy, and not on its length. The second set of values has scattering in proportion to the density of states, which in doped crystals missed measurements by more, nearly always falling short, and sometimes had the wrong sign.", "Doping only moves the Fermi level in the static crystal's bands, which is crude at 10²¹ per cm³. Phonon drag and polarons are left out, and whether the crystal can be so doped or so heated isn't calculated.", "The remaining notes are on the crystal's structure and ground state.", "The gap of a halide in r²SCAN is typically 25 to 35% too narrow, by our tests."], "caution": "Some of these results are doubtful; see the notes after them.", "values": {"net_doping_per_cm3": [1e+18, 1e+19, 1e+20, 1e+21], "seebeck_coefficient_microvolt_per_K": {"300 K": [917, 719, 521, 324], "600 K": [968, 770, 571, 373], "900 K": [977, 779, 581, 382]}, "seebeck_coefficient_with_scattering_by_density_of_states_microvolt_per_K": {"300 K": [917, 719, 521, 329], "600 K": [999, 801, 603, 405], "900 K": [1006, 809, 611, 412]}, "seebeck_coefficient_by_axis_microvolt_per_K": {"a": {"300 K": [925, 727, 529, 332], "600 K": [975, 777, 579, 380], "900 K": [984, 786, 588, 389]}, "c": {"300 K": [908, 710, 511, 315], "600 K": [958, 759, 561, 362], "900 K": [967, 769, 571, 372]}}, "conductivity_over_relaxation_time_1e18_per_ohm_m_s": {"300 K": [0.00059, 0.0059, 0.059, 0.57], "600 K": [0.00046, 0.0046, 0.046, 0.46], "900 K": [0.0004, 0.004, 0.04, 0.4]}, "conductivity_over_relaxation_time_by_axis_1e18_per_ohm_m_s": {"a": {"300 K": [0.00048, 0.0048, 0.048, 0.47], "600 K": [0.0004, 0.004, 0.04, 0.4], "900 K": [0.00036, 0.0036, 0.036, 0.36]}, "c": {"300 K": [0.00081, 0.0081, 0.081, 0.78], "600 K": [0.00058, 0.0058, 0.058, 0.57], "900 K": [0.00048, 0.0048, 0.048, 0.48]}}, "fermi_level_below_the_valence_band_top_eV": {"300 K": [-0.23, -0.17, -0.11, -0.05], "600 K": [-0.5, -0.38, -0.26, -0.14], "900 K": [-0.77, -0.59, -0.41, -0.23]}, "conductivity_mass_in_electron_masses": {"300 K": [47, 47, 48, 49], "600 K": [61, 61, 61, 62], "900 K": [70, 70, 70, 70]}, "seebeck_mass_in_electron_masses": {"300 K": [27, 27, 27, 27], "600 K": [20, 20, 20, 20], "900 K": [14, 14, 14, 14]}, "highest_power_factor_over_relaxation_time_1e10_W_per_m_K2_s": {"300 K": 6.0, "600 K": 6.3, "900 K": 5.8}, "doping_at_that_power_factor_per_cm3": {"300 K": 1e+21, "600 K": 1e+21, "900 K": 1e+21}, "seebeck_coefficient_at_that_power_factor_microvolt_per_K": {"300 K": 324, "600 K": 373, "900 K": 382}, "gap_of_these_bands_eV": 8.98}, "structure": {"cell": {"a": 5.293, "c": 14.172}, "sites": [["Ca", "3a", 0, 0, 0], ["Ge", "3b", 0, 0, 0.5], ["F", "18f", 0.0433, 0.4044, 0.2402]], "relaxed_in": "r²SCAN", "starting_structure": "a calculated one, made by putting other elements into a structure from the Materials Project or the Crystallography Open Database and relaxing it with the learned potential PET-OMat"}, "ground_state": {"method": "r²SCAN", "program": "dft", "energy_above_hull_meV_per_atom": 0, "magnetic_order": "none"}, "notes_on_the_results": {"notes": ["The holes are so heavy that they may hop rather than move in bands, which the calculation assumes.", "The bands are r²SCAN's, corrected by a fit to HSE06's own levels at 50 k-points. Near the edges the fit misses a point that is left out of it by about 1 meV, on average.", "The bands have a gap of 8.98 eV, against a gap of 7.48 eV in r²SCAN with spin–orbit coupling.", "Within 0.3 eV of their top, the valence bands have maxima at the zone-boundary point k = (0.5, 0, 0.5) (3 valleys), at the zone-boundary point k = (0.5, 0, 0.5) (one valley, 0.04 eV lower) and at the zone-boundary point k = (0.5, 0, 0.5) (3 valleys, 0.08 eV lower). Here k is in the reciprocal axes of the conventional cell. Valleys with a barrier of under 15 meV between them count as one.", "The highest power factor is sought among the dopings of 10¹⁷ to 10²¹ per cm³ that give the coefficient the carriers' own sign, and leave the Fermi level within 0.5 eV of the gap. At 300, 600 and 900 K it is still rising at one of those limits."]}, "run_times": {"this_property": ["r²SCAN+SOC single point with band energies, 3 runs (8 atoms, 98 k-points): from 5 s (bands at 14 k-points) to 15 s (bands at 68 k-points) on 16 vCPUs (Intel Xeon), summing to 30 s.", "r²SCAN+SOC single point with band energies (8 atoms, 98 k-points, bands at 3 k-points): 18 s on 4 vCPUs (Intel Xeon).", "Gaussian-process model of a hybrid's correction to the bands, 3 runs: 1 to 2 s each on 4 vCPUs (AMD EPYC), summing to 4 s.", "HSE06+SOC single point with band energies, 2 runs (8 atoms, 4×4×4 k-mesh, light settings): 52 s (bands at 16 k-points) and 78 s (bands at 20 k-points) on 16 vCPUs (Intel Xeon).", "BoltzTraP2, band interpolation and Boltzmann transport (8 atoms, 12 bands, 91 irreducible k-points): 11 s on 4 vCPUs (AMD EPYC).", "BoltzTraP2, band interpolation and search for valleys (8 atoms, 12 bands, 91 irreducible k-points): 4 s on 4 vCPUs (AMD EPYC).", "Together these used 45 vCPU-minutes."]}}